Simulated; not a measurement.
{"material": "AlN with B on 16.7% of the cation sites and Gd on 16.7% of the cation sites, stress-free", "series": ["AlN with 8 B on cation sites and 8 X on cation sites, in a cell of 48 formula units, stress-free: the element X changes", "AlN with n B on cation sites and n Gd on cation sites, in a cell of 48 formula units, stress-free: the number n changes", "AlN with 8 X on cation sites and 8 Gd on cation sites, in a cell of 48 formula units, stress-free: the element X changes"], "method": "Plane-wave PAW DFT in our DFT code, with static nuclei, in a neutral periodic cell of 48 formula units, Al32B8Gd8N48. Structures were searched with the learned potential PET-MAD, which also proposed the steps, and relaxed on r²SCAN+rVV10's forces at the k-point (¼, ¼, ¼). Values in r²SCAN, PBEsol and LDA are each relaxed again in that functional, on its own lattice, and HSE06's are single points on the r²SCAN+rVV10 structures. Energies, gaps and charges are taken on four k-points that include Γ, after a search for lower electronic states, which also tries spin in the main method, and in the others if the gap is narrow. A gap is between the last filled and the first empty level there, a defect's included. The smooth cutoff is centred at 570 eV, or 510 eV in HSE06. The cell's size and c/a are free, and it keeps its hexagonal shape. The cations are in one fixed quasi-random arrangement. The 4f shell of Gd is held in the core. Coordinations are Hoppe's effective ones, with their weighted bond lengths. The dopants' and vacancies' sites aren't searched again in the reversed state, so it can differ in energy.", "known_errors": ["The checks against measurements give mean differences, for r²SCAN+rVV10 unless another method is named. Our marks were set beforehand. A value's is in brackets, and changes between compositions or stresses have to be within 50% of their size, with 80% going the right way.", "The polarisation, against the remanent one of AlScN, AlBN, AlYN, AlGdN, GaScN and ZnMgO films: 7% off on 15 values (mark 10%); the changes are 37% off; 6 of 6 go the right way. This met our marks.", "The steepest slope of a uniform reversal's energy against its polarisation, in stress-free cells, against alloy films' coercive fields: 4.0 times as large on 9 values (mark 50%). This missed our marks. In clamped AlScN it's 6 times. Films switch by nuclei and moving walls.", "That slope's relative changes, against those of coercive fields: the changes are 39% off; 12 of 14 go the right way. This met our marks.", "Barriers have no measured values. Other dopants weren't checked, nor the effects of vacancies.", "VASP's r²SCAN+rVV10 differs by 1% on 6 barriers (of 228 meV per formula unit on average).", "In undoped crystals, on 24 barriers (of 409 meV per formula unit on average), the differences from the RPA are 3% for r²SCAN+rVV10, 4% for r²SCAN, 8% for PBEsol, 4% for LDA and 2% for HSE06.", "The free path is searched twice, the second time harder, and the lower sound one is kept. ", "Our DFT code warns that the Berry phases' mesh is coarse, but 2×2×4 k-points changed 7 polarisations by 0.2% at most.", "Another quasi-random arrangement of the dopants changed 12 uniform barriers by 4% on average, and 19 meV per formula unit at most."], "starting_state": {"r²SCAN+rVV10": {"a_A": 3.226, "c_A": 4.894, "c_over_a": 1.517, "mean_u": 0.3846, "least_and_most_buckling_of_a_column_A": [0.02, 0.87], "volume_per_cation_site_A3": 22.05, "by_element": {"Al": {"coordination": 3.9, "bond_A": 1.898, "bader_charge_e": 2.49}, "B": {"coordination": 3.0, "bond_A": 1.515, "bader_charge_e": 2.25}, "Gd": {"coordination": 4.3, "bond_A": 2.272, "bader_charge_e": 1.89}, "N": {"coordination": 2.6, "bond_A": 1.75, "bader_charge_e": -2.35}}}, "gap_eV": {"r²SCAN+rVV10": 2.64, "HSE06": 3.38}}, "uniform_reversal": {"by the layered hexagonal structure": {"motion": "Each buckled layer flattens, and buckles the other way.", "no_band_to_a_reversed_state": "In r²SCAN+rVV10 the reversed state had 2 of its 24 columns turn back. It ended with a mean buckling of 0.5 Å the reversed way, 2 columns flat, and its atoms 0.33 Å rms sideways from their sites."}}, "run_times": ["one route's r²SCAN+rVV10 relaxations and elastic bands in our DFT code, with starts and steps from PET-MAD (96 atoms): 478 s on 8 vCPUs (AMD EPYC 9755).", "r²SCAN+rVV10 single points in our DFT code, with a search for lower electronic states and Bader charges (96 atoms): 390 s on 8 vCPUs (AMD EPYC 9755).", "the phases, bands and saddle relaxed again in r²SCAN, in our DFT code, with steps from PET-MAD (96 atoms): 100 s on 8 vCPUs (AMD EPYC 9755).", "r²SCAN single points in our DFT code, with a search for lower electronic states (96 atoms): 79 s on 8 vCPUs (AMD EPYC 9755).", "the phases, bands and saddle relaxed again in PBEsol, in our DFT code, with steps from PET-MAD (96 atoms): 73 s on 8 vCPUs (AMD EPYC 9755).", "PBEsol single points in our DFT code, with a search for lower electronic states (96 atoms): 55 s on 8 vCPUs (AMD EPYC 9755).", "the phases, bands and saddle relaxed again in LDA, in our DFT code, with steps from PET-MAD (96 atoms): 106 s on 8 vCPUs (AMD EPYC 9755).", "LDA single points in our DFT code, with a search for lower electronic states (96 atoms): 52 s on 8 vCPUs (AMD EPYC 9755).", "HSE06 single points in our DFT code, with a search for lower electronic states (96 atoms): 15 s on one H100."]}